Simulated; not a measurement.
{"formula": "LaAgSi", "space_group": "Immm", "property": "electric field gradients and quadrupole couplings", "method": {"name": "r²SCAN", "program": "dft", "known_error": "In our tests on 74 crystals, 83 quadrupole couplings of various elements lay typically 10% from the measured ones, and within 25% four times in five, though small ones can be far off."}, "notes": ["The gradients are for atoms at rest. Vzz is the tensor's principal value of largest size. A coupling is the size of eQVzz/h, for the isotope's tabulated quadrupole moment Q (Stone, IAEA, INDC(NDS)-0833, 2021)."], "caution": "Some of these results are doubtful; see the notes after them.", "values": {"sites": {"La": {"Vzz_1e21_V_per_m2": 2.58, "asymmetry": 0.57, "Vzz_axis": "along a", "isotope": "139La", "quadrupole_coupling_size_MHz": 12.8, "highest_NQR_line_MHz": 2.66}, "Ag": {"Vzz_1e21_V_per_m2": 19.0, "asymmetry": 0.12}, "Si": {"Vzz_1e21_V_per_m2": 1.89, "asymmetry": 0.46}}}, "structure": {"cell": {"a": 4.416, "b": 7.738, "c": 8.3}, "sites": [["La", "4i", 0, 0, 0.2557], ["Ag", "4g", 0, 0.3211, 0], ["Si", "4h", 0, 0.3456, 0.5]], "relaxed_in": "r²SCAN", "starting_structure": "a calculated one from the Alexandria database"}, "ground_state": {"method": "r²SCAN", "program": "dft", "energy_above_hull_meV_per_atom": 24, "magnetic_order": "none"}, "notes_on_the_results": {"notes": ["At Ag and Si, a coarser mesh of k-points may change the gradient by up to a quarter, or by 0.04 × 10²¹ V/m² where it is small.", "The remaining notes are on the crystal's structure and ground state.", "The crystal lies 24 meV per atom above another structure of this formula, one built by analogy with a form of NdAgSi, in space group P6_3/mmc."]}, "run_times": {"this_property": ["r²SCAN single point with electric field gradients, 2 runs (6 atoms): 11 s (1,440 k-points) and 14 s (2,880 k-points) on 16 vCPUs (AMD EPYC)."]}}